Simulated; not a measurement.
{"formula": "Cs4Ca3InCl12", "space_group": "Im-3m", "property": "relaxed structure and formation energy", "method": {"name": "r²SCAN+rVV10", "program": "dft"}, "notes": ["A learned potential took the relaxation's first steps, and DFT finished it. No distortion of lower symmetry was looked for, except any that an order of spins or orbitals brings, so the crystal may be unstable against one.", "The hull is built from a list of measured and predicted phases of these elements, in the same method. Most of those were relaxed by a learned potential and then loosely by DFT, which in a few left the potential's cell as it was.", "A label such as Cl1 counts that element's sites, in the structure's order.", "The formation energy is relative to bcc Cs, fcc Ca, fcc In and Cl₂ molecules.", "Our list of phases has no other structure of this formula, so none was compared.", "r²SCAN+rVV10 can choose the wrong magnetic order, or give one to a crystal that really has none."], "caution": "Some of these results are doubtful; see the notes after them.", "values": {"formation_energy_eV_per_atom": -2.425, "energy_above_hull_meV_per_atom": 47, "cohesive_energy_eV_per_atom": 3.83, "band_gap_eV": 0.48, "density_g_per_cm3": 3.18, "volume_Å3_per_atom": 31.16, "magnetic_order": "antiferromagnetic", "kind_of_order_is_decided_in_this_method": true, "net_moment_μB_per_formula_unit": 0.0, "dimensions_of_bonding": 3, "is_polar": false, "nearest_neighbours_Å": {"Ca–Cl": 2.68, "In–Cl": 2.7, "Cs–Cl": 3.81}, "neighbours": {"Cs": "12 Cl at 3.81 Å [CsCl₁₂ cuboctahedron]", "Ca": "6 Cl (2 at 2.68 and 4 at 2.69 Å) [CaCl₆ octahedron]", "In": "6 Cl at 2.70 Å [InCl₆ octahedron]", "Cl1": "2 Ca at 2.69 Å (180° apart) and 4 Cs at 3.81 Å", "Cl2": "1 Ca at 2.68 Å, 1 In at 2.70 Å and 4 Cs at 3.81 Å"}, "lowest_mixture_of_other_formulas": [{"formula": "CsCaCl3", "space_group": "Pm-3m", "share_of_atoms": 0.75, "formation_energy_eV_per_atom": -2.691, "structure_is_from": "the Materials Project"}, {"formula": "Cs3In2Cl9", "space_group": "R-3c", "share_of_atoms": 0.233, "formation_energy_eV_per_atom": -1.942, "structure_is_from": "the Materials Project"}, {"formula": "In", "share_of_atoms": 0.017}], "energy_above_that_mixture_meV_per_atom": 47}, "structure": {"cell": {"a": 10.762}, "sites": [["Cs", "8c", 0.25, 0.25, 0.25], ["Ca", "6b", 0, 0.5, 0.5], ["In", "2a", 0, 0, 0], ["Cl", "12d", 0.25, 0, 0.5], ["Cl", "12e", 0.2512, 0, 0]], "relaxed_in": "r²SCAN+rVV10", "before_relaxation": {"source": "a calculated one from the Alexandria database", "space_group": "Im-3m", "cell": {"a": 10.968}, "sites": [["Cs", "8c", 0.25, 0.25, 0.25], ["Ca", "6b", 0, 0.5, 0.5], ["In", "2a", 0, 0, 0], ["Cl", "12d", 0.25, 0, 0.5], ["Cl", "12e", 0.2516, 0, 0]]}}, "notes_on_the_results": {"notes": ["Through its 6 Cl, Ca shares corners with 4 Ca (Ca–Cl–Ca 180°) and 2 In. Through its 6 Cl, In shares corners with 6 Ca. That count leaves out Cs.", "Whether the band gap is direct is left open, since the calculated cell, of 40 atoms, is nearly 8 copies of a smaller one, whose bands it folds together.", "In r²SCAN+rVV10, a gap as narrow as this crystal's is often half the real one, or less."], "on_the_method": {"known_error": "On compounds with a large volume per atom in our tests, it missed measured formation enthalpies by 0.06 eV per atom and volumes by 1.7% on average. Its competing phases and elements may have used any of our builds. Put on one zero, their energies agreed within 0.13 meV per atom in nine of ten, but about one magnetic run in fifty ended in another state."}}, "run_times": {"relaxation_and_ground_state": ["The learned potential PET-MAD, first guess at the structure, which DFT may not use (20 atoms): 12 s on 4 vCPUs (AMD EPYC).", "r²SCAN+rVV10 single point, 4 runs (20 atoms): from 14 s (3×3×3 k-mesh, light settings) to 40 s (3×3×3 k-mesh, spin-polarised) on 4 vCPUs (Intel Xeon), summing to 1.8 min.", "r²SCAN+rVV10 single point, 4 runs (spin-polarised): from 14 s (20 atoms, 4×4×4 k-mesh) to 30 s (40 atoms, 16 k-points, light settings) on 16 vCPUs (Intel Xeon), summing to 89 s.", "r²SCAN+rVV10 relaxation (20 atoms, 3×3×3 k-mesh, spin-polarised, 4 steps): 13 s on 16 vCPUs (Intel Xeon).", "r²SCAN+rVV10 single point with band energies, 3 runs (40 atoms, 32 k-points, spin-polarised): from 47 s (bands at 8 k-points) to 4.1 min (bands at 70 k-points) on 16 vCPUs (Intel Xeon), summing to 6.5 min.", "Together these used 2.3 vCPU-hours."]}}